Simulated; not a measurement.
{"film": "W", "face": "W(110)", "precursor": "W(C6H6)2", "co_reactants": ["H2"], "abbreviations": {"C6H6": "benzene, C6H6"}, "about": "A calculated cycle of thermal atomic layer deposition (ALD), in growth on one face of the film itself, so it says nothing of nucleation on another material. Its values are calculated, and use a measurement only where they say so. The precursor and the process may never have been tried, and volatility wasn't calculated. * marks an adsorbed species, (g) a gas and (s) a solid. Formulas show which atoms are joined, and no multiple bonds.", "caveat": "In rev-vdW-DF2's tests of this slab with Cl, CO and an adatom, a finer k-mesh than the energies' moved an energy of adsorption by up to 0.04 eV (2.1%), a wider cell (where the site was the same) by 0.010 eV (0.5%), and more held layers by 0.02 eV (0.8%), where the percentages are of those energies' mean size.", "series": ["Thermal ALD on W(110) with H2, in which the metal's precursor changes", "Thermal ALD on W(110) from W(C6H6)2, in which the co-reactant changes", "Thermal ALD from W(C6H6)2 and H2, in which the film or its face changes"], "conditions": "W(C6H6)2 at 10 Pa for 2 s, then H2 at 100 Pa for 10 s, each followed by 5 s in vacuum.", "method": {"slab": "The slab was cut from the crystal at rev-vdW-DF2's lattice (a = 3.172 Å), and is 6.7 Å thick, with its lowest 50% of atoms held.", "dft": "Plane-wave PAW DFT in our DFT code. Each adsorbed fragment and each step was calculated alone on a slab about 11 to 14 Å wide. Learned potentials proposed poses and paths, and rev-vdW-DF2 gave the structures and the adsorbates' harmonic vibrations. r²SCAN+rVV10, optB88-vdW and RPBE are single points on those. optB88-vdW is close kin to rev-vdW-DF2, so their agreement shows little. RPBE has no dispersion, and can leave a molecule unbound on those structures, which acts as a false barrier to its landing, so its kinetics means little for bulky precursors.", "network": "The steps were listed by rule: the loss of each ligand, the scissions of small fragments, chosen transfers of H and of ligands, and the ways to volatile products. A step outside that list may be faster. A metal complex or silane that any of our cycles doses is taken only in the pose in which it lands, even where a step makes it on the face. Some have a form that is lower by 0.2 to about 2 eV, so such a step can be far too slow. A larger ligand breaks down only by the one or two routes that a rough search with the learned potential PET-MAD found easiest, and takes H in one order. That choice matters: for one Ru precursor, adding other cycles' carbon fragments cut the growth 7 to 600 times, and the precursor's own deposition thousands of times.", "rates": "Harmonic transition-state theory, on the adsorbates' own modes less a saddle's lowest, with those under 50 cm⁻¹ raised to that, and ideal gases with their full entropy. There's no tunnelling, and equivalent paths count once. Diffusion and a molecule's landing in its adsorbed state are assumed to have no barrier. An atom joins or leaves a solid, with no barrier, as a bare adatom. On a flat face a lone one usually lies well above the solid, so the last ligand may leave more easily at a real step or island. A metal atom can also do so with one of the face's O, as at a kink, and in a further run with one halogen. Either can give etching, which may or may not be real. Where DFT's layers of a compound film's own elements, or of Al or Zn, gather into islands, atoms also pass straight between those and the solids, which can speed etching as well as growth, though a step's values are a lone adatom's. Other atoms first have to leave theirs.", "simulation": "Our own mean-field rate equations, with 15 sites a nm² and nothing fitted to measurements, ran from the clean face for up to 100 cycles. Residues can go on building up for thousands, so even a growth that isn't marked as still changing may later fall, or stop. By-products never return, one with a metal, Si or B but no C or H leaves no faster than its vapour pressure in that functional allows (where it isn't also a reactant, and the calculated solids and 100 Pa of O2 can make it up; RPBE's is often many powers of ten above the others', and can give false etching), and the face keeps its structure. In a cycle, residues stay on top and block the face, and a solid that their chemical potentials favour is only noted. The precursor was also run by itself, on the steps that all its cycles on this face share, and once more with its metal's carbides, nitrides, oxides and phosphides free to grow and one atomic layer of the film within reach. Any carbon of its own can also become graphite, with no barrier, in a third such run, and in no other. In those three its own O, and its N except on a nitride, are crowded as its other fragments are. No other solid has a surface of its own, so the model can miss the growth of an oxide that ends a real window. The cycles ended sooner only where they repeated exactly, or were very slow to integrate. Any others are marked as still changing if their deposit varied by over 5% plus 0.005 atoms a nm² in the last 30, unless they swing. A swing's mean can depend on the time steps. Bare foreign adatoms that are under 1e-20 a site name no solid, unless the face also holds islands of them, or bare carbon chains.", "crowding": "A fragment's binding weakens as in DFT's layers of it, or of one with the same two or more atoms other than H, and steeply beyond the densest, which a small cell can make too sharp for a large ligand. Any other, and NH3, is raised by the layer's spreading pressure times its van der Waals footprint, and if it's volatile by at most its binding. Any attraction in DFT's layers is left out, unless single atoms gather into islands. A gas with a calculated vapour pressure counts as volatile above 1e-4 Pa, a sharp switch that can itself start or stop the growth. Only this cycle's own layers lend their curves, so another cycle on this face may crowd the same fragment differently. A molecule that may lie on top of the layer takes almost no room, so one that evaporates slowly can pile up past a layer. A metal complex's saddle is raised as its reactants are, and any other by the mean of its two sides. There are no hydrogen bonds between unlike species, so NH3 and H2O are hindered too much. In 5678 of our rev-vdW-DF2 calculations of a fragment or a saddle in a layer of another, made after this rule was chosen, the mean rise was 0.52 eV, and 0.80 eV by this rule, whose mean error was 0.50 eV (77% of the rises' mean size). 40% of those layers were of O, CO, Cl or F, and 75% on pure metals. A full layer can jam, since a step's products need their whole size in it, which can give a false lack of growth. Growth can be very sensitive to those sizes: making one residue 7% smaller cut one cycle's a hundredfold, and giving fragments that differ only in H their own sizes, in place of one, moved some onsets by over 200 K, in several functionals alike. The model also assumes that H crowds only H, that bare metal atoms crowd only each other, that a co-reactant's own O, N, halogen, Si, B, Al or Zn species crowd only each other (but for O beside a halide or oxide precursor), and that all the rest crowd each other. In DFT's layers those groups do crowd each other. The assumption stands in for a real layer's defects and for reactions on top of it, so the groups' amounts can add up to more than a real face holds. One further run has a single group. Where a layer was calculated in two cells, and its lone fragment binds more strongly in the wider one than in the narrower, that gain is left out, as is any smaller repulsion."}, "checks_against_measurements": ["This model missed our pass mark against published processes (70% of each outcome right, and temperatures within 50 K, better than guessing their median and 75% in order). So did an earlier version, whose cases guided its changes. It ran at its own doses, on flat faces, and is fitted to no case, but wasn't built blind to any. Growth counted, self-limited or not, at any temperature that the paper tried, unless one foreign solid stayed favoured. The figures are rev-vdW-DF2's. Its new cases are too few for a pass. Of 6 processes that grew the metal, it grew it in 3, but all of those are just old cases with one more dose. In 6 that grew an oxide or a nitride, it grew no metal, but nothing else either. For 7 precursors, its temperatures of decomposition were a mean 219 K from the published ones (42% of the absolute temperature; +162 K with its sign), or 120 K (23%; +40 K) if their carbon can become graphite, against 85 K for guessing their median. Many of the published ones are only upper bounds, and one is disputed. On the old cases, which are no test of the changes, it grew the metal in 19 of the 24 that did (RPBE in 4, and rev-vdW-DF2 in 2 if every adsorbate crowds every other), and wrongly in 3 of the 11 that didn't. It was off by 78 K (16%; +58 K) in 18 lowest reported temperatures of growth, against 47 K for guessing, and by 267 K (50%; +255 K) in 8 of decomposition, or 126 K (24%; +37 K) with graphite, against 86 K. Temperatures outside 50 to 650 °C count as those ends, and without graphite 9 of the 15 precursors didn't decompose below 650 °C. Most of the processes that grew the metal burn the ligands of Ru, Rh or Ir, and none confirms the model's growth from a chloride, or of a silicide or an aluminide.", "The model also missed our pass mark on published processes for Co, Cu, Ni, Pt, W and four nitrides, with no silicide or aluminide among them. They were listed beforehand, but the model was then changed after runs on closely related cycles, and a few weren't calculated. In rev-vdW-DF2 it grew the metal in 13 of 15 that did (7 if every adsorbate crowds every other, and 4 in RPBE), though two of those were only a Cu precursor's own decomposition. The count stayed at 13 until more of nitrogen's steps were added, which made it 14, but that came after these results had been seen, so the gain is no test. It grew the metal in just 2 of 12 more that had been set aside as poorer tests. It grew a conducting nitride in 2 of 10 that did, and only from 450 °C. Of 28 that gave an oxide, another nitride or nothing, it wrongly grew the conductor in 11 (4 with that crowding), and nothing in 14. With O₂ or O₃ as the only co-reactant, all 12 processes of Co, Cu, Ni and W really gave oxides, but it gave the metal in 7. It was off by a mean 122 K (23% of the absolute temperature; +89 K with its sign) in 11 lowest reported temperatures of growth, most of all on the nitrides, against 79 K for guessing their median. In 11 temperatures of decomposition, many only bounds and none on Cu or Ni, it was off by 264 K (51%; +264 K), or 135 K (26%; +84 K) with graphite, against 66 K. Those figures count as 650 °C the 2 that didn't grow below that, and the 7 that didn't decompose (1 with graphite).", "Against the tabulated enthalpies of 26 whole reactions of 12 precursors (halides, carbonyls and RuO₄), for each molecule of precursor, the mean absolute error was 1.57 eV (47% of the mean size) in rev-vdW-DF2, 1.59 (47%) in r²SCAN+rVV10, 1.94 (57%) in optB88-vdW and 1.76 (52%) in RPBE. Every one was too far uphill in every method, so the methods' spread doesn't show this error. VASP repeated three of them in all but RPBE, and was a further 0.05 to 0.36 eV uphill (2% to 13% of the error). In rev-vdW-DF2, 93 differences between them of over 0.3 eV (5.1 on average) were 15% off, and 95% had the right sign. So rev-vdW-DF2 missed our pass mark (0.5 eV and 15%). For 3 that burn two precursors' ligands, the mean absolute error was 5.53 eV (8.9% of the mean size) in rev-vdW-DF2, 4.46 (7.1%) in r²SCAN+rVV10, 5.67 (9.1%) in optB88-vdW and 4.88 (7.8%) in RPBE. So rev-vdW-DF2 missed our pass mark (the same).", "Against 15 barriers of small molecules on Ru, Rh, Ir and NiAl, derived from measurements (three are those of functionals that match molecular beams, one of them RPBE), the mean absolute error was 0.41 eV (46% of the mean size) in rev-vdW-DF2, 0.50 (55%) in r²SCAN+rVV10, 0.35 (39%) in optB88-vdW and 0.16 (18%) in RPBE. On average rev-vdW-DF2 put the 7 from the gas 0.56 eV (77%) too low, the 5 splittings on the surface 0.29 eV (31%) too low and the 3 recombinations 0.28 eV (22%) too high. In rev-vdW-DF2, 29 differences between them of over 0.2 eV (0.87 on average) were 58% off, and 86% had the right sign. So rev-vdW-DF2 missed our pass mark (0.2 eV and 25%, with differences under 50% off and 85% right in sign). RPBE met it. Trends between faces are barely tested. No measured case had a halogen, a precursor or a large ligand, or was on Mo or a silicide.", "Against 9 binding energies of H, O and small molecules on Ru, Rh and Ir, derived from measurements, the mean absolute error was 0.33 eV (29% of the mean size) in rev-vdW-DF2, 0.49 (43%) in r²SCAN+rVV10, 0.33 (29%) in optB88-vdW and 0.29 (25%) in RPBE. In rev-vdW-DF2, all of them were too strong. RPBE's error is mostly that of NH₃ and two alkanes, which it binds too weakly or not at all. In rev-vdW-DF2, 7 differences between them of over 0.2 eV (0.61 on average) were 25% off, and 100% had the right sign. So rev-vdW-DF2 missed our pass mark (0.2 eV and 25%, with differences under 50% off and 85% right in sign). Trends between faces are barely tested. No measured case had a halogen, a precursor or a large ligand, or was on Mo or a compound."], "this_network": {"fragments": 44, "steps": {"with a saddle": 54, "with an estimated top": 2}, "layers": 7}, "how_steps_are_given": "Each functional's list is the reaction energy and the barrier (electronic, in eV), and log10 of the rate constant per second at 200, 300 and 400 °C. All are for the bare face, and count from reactants that lie apart, so crowding changes them. A rate is the constant times each reactant's coverage, and a landing's is for one site at its dose's pressure. The bonds and the prefactor are rev-vdW-DF2's, and the prefactor goes with the electronic barrier at 300 °C. The lists of fastest steps rank only scissions, chosen transfers and desorption, and not additions or most other reverse steps, which may be faster.", "cycle": {"simulation": "rev-vdW-DF2's at 400 °C", "outcome": "no growth of W, with solid WC favoured", "route": "A closed route for one unit of film, which doesn't run at any useful rate. It's pieced together from the commonest steps in any of that simulation's cycles, with a preference for taking up a co-reactant and for ordinary by-products.", "net": {"reaction": "W(C6H6)2(g) + 6 H2(g) → W(s) + 6 C2H4(g)", "electronic energy, and free energy at 200, 300 and 400 °C with each gas at 1 bar, in eV": {"rev-vdW-DF2": [-1.09, -0.78, -0.88, -0.97], "r²SCAN+rVV10": [-1.42, -1.11, -1.21, -1.3], "optB88-vdW": [-1.27, -0.96, -1.06, -1.15], "RPBE": [-2.32, -2.01, -2.12, -2.2]}, "agreement": "The functionals agree on the sign at 300 °C, where they differ by up to 1.24 eV, or 94% of its mean size.", "by_other_methods": {"about": "Enthalpy at 298 K, partly from measurement. The gases and the solid's free atoms are in each method, in Gaussians, with rev-vdW-DF2's vibrations. The atoms condense by their elements' measured enthalpies of sublimation (CRC Handbook, 2000), and a compound forms from its elements in rev-vdW-DF2. It has no spin–orbit coupling, whose lowering of a heavy atom would put deposition further downhill. No rate or simulation uses it. Against the tabulated enthalpies of 12 reductions of gaseous halides and oxides by H₂, the mean absolute error was 0.46 eV (20% of the mean size) in ωB97M-V, 0.55 (23%) in ωB97M(2) and 0.35 (15%) in CCSD(T). So ωB97M-V missed our pass mark (0.5 eV and 15%). On the 26 reactions by which the slabs' methods were checked, the mean absolute error was 0.72 eV (21% of the mean size) in ωB97M-V, 0.85 (25%) in ωB97M(2) and 0.32 (9.4%) in CCSD(T). On the 3 that burn ligands, the mean absolute error was 1.68 eV (2.7% of the mean size) in ωB97M-V, 1.68 (2.7%) in ωB97M(2) and 0.32 (2.1%) in CCSD(T) (on the 1 that gave a value). No scored case had Rh or Ir.", "enthalpy_at_25_°C_eV": {"CCSD(T)": -0.84, "ωB97M-V": -1.42, "ωB97M(2)": -0.12}}}, "doses": [{"dose": "W(C6H6)2", "sum": "W(C6H6)2(g) → W(s) + 6 H2(g) + 6 C2*", "steps": [{"step": "W(C6H6)2(g) → W(C6H6)2*", "rev-vdW-DF2": [-1.89, 0.0, 3.6, 3.6, 3.6], "r²SCAN+rVV10": [-2.2, 0.0, 3.6, 3.6, 3.6], "optB88-vdW": [-1.69, 0.0, 3.6, 3.6, 3.6], "RPBE": [-0.03, 0.0, 1.2, 1.1, 1.2]}, {"step": "W(C6H6)2* → W(cyclo[CCHCHCHCHCH])(C6H6)* + H*", "rev-vdW-DF2": [-4.67, 0.62, 7.3, 8.2, 8.9], "r²SCAN+rVV10": [-5.17, 0.58, 7.7, 8.6, 9.2], "optB88-vdW": [-4.54, 0.68, 6.7, 7.7, 8.4], "RPBE": [-3.76, 0.66, 7.0, 7.9, 8.6], "bonds_at_the_saddle": "C–H 1.58 Å", "log10_prefactor": 13.7}, {"step": "W(cyclo[CCHCHCHCHCH])(C6H6)* → W(C6H6)* + cyclo[CCHCHCHCHCH]*", "rev-vdW-DF2": [0.29, 0.99, 2.4, 4.4, 5.8], "r²SCAN+rVV10": [0.24, 1.16, 0.7, 3.0, 4.6], "optB88-vdW": [0.33, 0.84, 4.1, 5.8, 7.0], "RPBE": [0.33, 0.49, 7.8, 8.9, 9.6], "bonds_at_the_saddle": "W–C 3.14 Å", "log10_prefactor": 13.2}, {"step": "W(C6H6)* → W* + C6H6*", "rev-vdW-DF2": [-0.04, 0.43, 8.0, 8.9, 9.5], "r²SCAN+rVV10": [-0.08, 0.52, 6.9, 8.0, 8.8], "optB88-vdW": [-0.1, 0.33, 9.0, 9.7, 10.2], "RPBE": [-0.19, 0.36, 8.7, 9.5, 10.0], "bonds_at_the_saddle": "W–C 3.37 Å", "log10_prefactor": 12.6}, {"step": "C6H6* → cyclo[CCHCHCHCHCH]* + H*", "rev-vdW-DF2": [-0.04, 0.84, 5.8, 7.1, 8.1], "r²SCAN+rVV10": [-0.09, 5.1, 6.5, 7.6], "optB88-vdW": [-0.04, 0.87, 5.5, 6.9, 7.9], "RPBE": [-0.03, 0.89, 5.3, 6.7, 7.7], "bonds_at_the_saddle": "C–H 1.68 Å", "log10_prefactor": 14.5}, {"step": "cyclo[CCHCHCHCHCH]* → CHCHCHCHCCH*", "times": "2", "rev-vdW-DF2": [-1.36, 0.68, 6.4, 7.5, 8.3], "r²SCAN+rVV10": [-1.63, 0.62, 7.0, 8.0, 8.8], "optB88-vdW": [-1.19, 0.76, 5.5, 6.8, 7.7], "RPBE": [-1.3, 0.73, 5.8, 7.0, 7.9], "bonds_at_the_saddle": "C–C 1.99 Å", "log10_prefactor": 13.5}, {"step": "CHCHCHCHCCH* → CHCCHCHCCH* + H*", "times": "2", "rev-vdW-DF2": [-1.1, 0.47, 8.9, 9.7, 10.2], "r²SCAN+rVV10": [-1.24, 0.48, 8.9, 9.7, 10.2], "optB88-vdW": [-1.13, 0.5, 8.7, 9.5, 10.0], "RPBE": [-1.23, 0.54, 8.2, 9.1, 9.8], "bonds_at_the_saddle": "C–H 1.46 Å", "log10_prefactor": 13.9}, {"step": "CHCCHCHCCH* → CHCCHCHC* + CH*", "times": "2", "rev-vdW-DF2": [-0.09, 1.0, 3.0, 4.8, 6.1], "r²SCAN+rVV10": [-0.24, 0.99, 3.1, 4.9, 6.2], "optB88-vdW": [-0.05, 1.05, 2.4, 4.3, 5.7], "RPBE": [-0.01, 1.13, 1.5, 3.6, 5.0], "bonds_at_the_saddle": "C–C 2.05 Å", "log10_prefactor": 13.6}, {"step": "CHCCHCHC* → CCHCHC* + CH*", "times": "2", "rev-vdW-DF2": [-0.34, 0.93, 4.2, 5.8, 7.0], "r²SCAN+rVV10": [-0.53, 0.94, 4.1, 5.8, 6.9], "optB88-vdW": [-0.33, 0.95, 4.0, 5.7, 6.9], "RPBE": [-0.42, 0.95, 4.0, 5.7, 6.9], "bonds_at_the_saddle": "C–C 2.03 Å", "log10_prefactor": 14.0}, {"step": "CCHCHC* → CCHCC* + H*", "times": "2", "rev-vdW-DF2": [-0.03, 0.98, 3.6, 5.2, 6.4], "r²SCAN+rVV10": [-0.11, 1.03, 3.1, 4.8, 6.0], "optB88-vdW": [0.05, 1.07, 2.7, 4.5, 5.7], "RPBE": [0.05, 1.08, 2.6, 4.4, 5.6], "bonds_at_the_saddle": "C–H 1.41 Å", "log10_prefactor": 13.9}, {"step": "CCHCC* → CHC* + C2*", "times": "2", "rev-vdW-DF2": [-1.31, 0.26, 10.4, 10.8, 11.1], "r²SCAN+rVV10": [-1.62, 0.16, 11.5, 11.7, 11.9], "optB88-vdW": [-1.29, 0.31, 9.8, 10.4, 10.7], "RPBE": [-1.33, 0.33, 9.7, 10.2, 10.6], "bonds_at_the_saddle": "C–C 1.80 Å", "log10_prefactor": 13.1}, {"step": "CHC* → C2* + H*", "times": "2", "rev-vdW-DF2": [-0.15, 1.0, 3.8, 5.5, 6.7], "r²SCAN+rVV10": [-0.28, 1.04, 3.5, 5.2, 6.4], "optB88-vdW": [-0.13, 1.04, 3.5, 5.2, 6.4], "RPBE": [-0.12, 1.08, 3.0, 4.9, 6.1], "bonds_at_the_saddle": "C–H 1.61 Å", "log10_prefactor": 14.3}, {"step": "CH* → C* + H*", "times": "4", "rev-vdW-DF2": [0.11, 1.28, 0.6, 2.8, 4.4], "r²SCAN+rVV10": [0.01, 1.27, 0.7, 2.9, 4.4], "optB88-vdW": [0.17, 1.33, 0.1, 2.3, 4.0], "RPBE": [0.25, 1.32, 0.2, 2.5, 4.1], "bonds_at_the_saddle": "C–H 1.58 Å", "log10_prefactor": 14.1}, {"step": "2 C* → C2*", "times": "2", "rev-vdW-DF2": [-0.17, 1.71, -4.8, -1.7, 0.5], "r²SCAN+rVV10": [-0.07, 1.87, -6.5, -3.1, -0.7], "optB88-vdW": [-0.24, 1.65, -4.1, -1.1, 1.0], "RPBE": [-0.37, 1.5, -2.5, 0.2, 2.2], "bonds_at_the_saddle": "C–C 2.04 Å", "log10_prefactor": 13.4}, {"step": "2 H* → H2*", "times": "6", "rev-vdW-DF2": [1.03, 1.07, 2.5, 4.6, 6.0], "r²SCAN+rVV10": [1.21, 1.23, 0.6, 3.0, 4.8], "optB88-vdW": [1.0, 1.05, 2.8, 4.7, 6.1], "RPBE": [1.01, 1.06, 2.7, 4.7, 6.1], "bonds_at_the_saddle": "H–H 1.05 Å", "log10_prefactor": 14.0}, {"step": "H2* → H2(g)", "times": "6", "rev-vdW-DF2": [0.43, 0.43, 10.3, 11.0, 11.5], "r²SCAN+rVV10": [0.58, 0.58, 8.8, 9.7, 10.4], "optB88-vdW": [0.37, 0.37, 11.0, 11.5, 11.9], "RPBE": [0.25, 0.25, 12.2, 12.6, 12.8], "log10_prefactor": 14.8}, {"step": "W* → W(s)", "reaction_energy_eV": {"rev-vdW-DF2": -1.3, "r²SCAN+rVV10": -1.36, "optB88-vdW": -1.22, "RPBE": -1.2}}]}, {"dose": "H2", "sum": "12 H2(g) + 6 C2* → 6 C2H4(g)", "steps": [{"step": "H2(g) → H2*", "times": "12", "rev-vdW-DF2": [-0.43, 0.0, 5.8, 5.7, 5.7], "r²SCAN+rVV10": [-0.58, 0.0, 5.8, 5.7, 5.7], "optB88-vdW": [-0.37, 0.0, 5.8, 5.7, 5.7], "RPBE": [-0.25, 0.0, 5.8, 5.7, 5.7]}, {"step": "H2* → 2 H*", "times": "12", "rev-vdW-DF2": [-1.03, 0.04, 13.0, 13.1, 13.0], "r²SCAN+rVV10": [-1.21, 0.02, 13.0, 13.1, 13.1], "optB88-vdW": [-1.0, 0.06, 12.9, 12.9, 12.9], "RPBE": [-1.01, 0.05, 13.0, 13.0, 13.0], "bonds_at_the_saddle": "H–H 1.05 Å", "log10_prefactor": 13.4}, {"step": "C2* + H* → CHC*", "times": "6", "rev-vdW-DF2": [0.15, 1.16, 1.2, 3.4, 4.9], "r²SCAN+rVV10": [0.28, 1.31, -0.4, 2.0, 3.7], "optB88-vdW": [0.13, 1.17, 1.1, 3.3, 4.8], "RPBE": [0.12, 1.2, 0.8, 3.0, 4.6], "bonds_at_the_saddle": "C–H 1.61 Å", "log10_prefactor": 13.6}, {"step": "CHC* + H* → C2H2*", "times": "6", "rev-vdW-DF2": [0.01, 1.15, 1.4, 3.6, 5.1], "r²SCAN+rVV10": [0.11, 1.32, -0.4, 2.1, 3.8], "optB88-vdW": [-0.02, 1.16, 1.4, 3.5, 5.0], "RPBE": [-0.02, 1.19, 1.0, 3.2, 4.8], "bonds_at_the_saddle": "C–H 1.66 Å", "log10_prefactor": 13.7}, {"step": "C2H2* + H* → CH2CH*", "times": "6", "rev-vdW-DF2": [1.31, 1.4, -2.4, 0.3, 2.2], "r²SCAN+rVV10": [1.52, 1.56, -4.1, -1.1, 1.0], "optB88-vdW": [1.26, 1.39, -2.2, 0.4, 2.3], "RPBE": [1.32, 1.41, -2.5, 0.2, 2.1], "bonds_at_the_saddle": "C–H 1.23 Å", "log10_prefactor": 12.6}, {"step": "CH2CH* + H* → C2H4*", "times": "6", "rev-vdW-DF2": [0.65, 0.96, 3.0, 4.8, 6.0], "r²SCAN+rVV10": [0.75, 1.08, 1.7, 3.7, 5.2], "optB88-vdW": [0.61, 0.95, 3.1, 4.8, 6.1], "RPBE": [0.62, 0.96, 2.9, 4.7, 6.0], "bonds_at_the_saddle": "C–H 1.65 Å", "log10_prefactor": 13.2}, {"step": "C2H4* → C2H4(g)", "times": "6", "rev-vdW-DF2": [1.88, 1.88, -3.1, 0.4, 2.8], "r²SCAN+rVV10": [2.23, 2.23, -6.9, -2.7, 0.2], "optB88-vdW": [1.7, 1.7, -1.3, 1.9, 4.1], "RPBE": [1.05, 1.05, 5.6, 7.6, 9.0], "log10_prefactor": 16.9}]}]}, "competing_reactions": {"fastest_steps_of_each_reactant_and_ligand": {"W(C6H6)2*": [{"step": "W(C6H6)2* → W(cyclo[CCHCHCHCHCH])(C6H6)* + H*", "values": "as above"}, {"step": "W(C6H6)2* → W(C6H6)* + C6H6*", "note": "Its top isn't a converged saddle, but is held where a learned potential's was.", "rev-vdW-DF2": [-4.34, 2.4, 4.0, 5.1], "r²SCAN+rVV10": [-4.84, 0.85, 3.0, 4.5, 5.5], "optB88-vdW": [-4.17, 0.89, 2.6, 4.1, 5.2], "RPBE": [-3.4, 0.77, 3.9, 5.2, 6.2], "log10_prefactor": 12.0}, {"step": "W(C6H6)2* → W(C6H6)2(g)", "rev-vdW-DF2": [1.89, 1.89, -4.3, -0.8, 1.7], "r²SCAN+rVV10": [2.2, 2.2, -7.7, -3.6, -0.7], "optB88-vdW": [1.69, 1.69, -2.2, 1.0, 3.2], "RPBE": [0.03, 0.03, 13.0, 13.1, 13.1], "log10_prefactor": 15.8}], "H2*": [{"step": "H2* → 2 H*", "values": "as above"}, {"step": "H2* → H2(g)", "values": "as above"}], "C6H6*": [{"step": "C6H6* → cyclo[CCHCHCHCHCH]* + H*", "values": "as above"}, {"step": "C6H6* → CHCHCHCHCHCH*", "rev-vdW-DF2": [-0.45, 0.97, 3.1, 4.8, 6.0], "r²SCAN+rVV10": [-0.64, 0.99, 2.8, 4.6, 5.8], "optB88-vdW": [-0.32, 1.0, 2.7, 4.5, 5.7], "RPBE": [-0.34, 1.0, 2.7, 4.4, 5.7], "bonds_at_the_saddle": "C–C 1.96 Å", "log10_prefactor": 13.3}, {"step": "C6H6* → C6H6(g)", "rev-vdW-DF2": [2.53, 2.53, -10.4, -5.7, -2.4], "r²SCAN+rVV10": [2.95, 2.95, -14.9, -9.3, -5.5], "optB88-vdW": [2.29, 2.29, -7.8, -3.5, -0.6], "RPBE": [0.97, 0.97, 6.2, 8.0, 9.3], "log10_prefactor": 16.6}]}, "the_precursor_alone": {"about": "One dose and purge of the precursor on the clean face at 400 °C, in rev-vdW-DF2's simulation.", "gases_given_off_less_taken_up_per_nm2": {"H2(g)": 7.0, "W(C6H6)2(g)": -1.5, "C6H6(g)": 0.73}, "left_on_each_nm2": {"C2*": 7.0}, "one_of_its_routes": "W(C6H6)2(g) → W(s) + C6H6(g) + 3 H2(g) + 3 C2*", "steps": [{"step": "W(C6H6)2(g) → W(C6H6)2*", "values": "as above"}, {"step": "W(C6H6)2* → W(cyclo[CCHCHCHCHCH])(C6H6)* + H*", "values": "as above"}, {"step": "W(cyclo[CCHCHCHCHCH])(C6H6)* → W(C6H6)* + cyclo[CCHCHCHCHCH]*", "values": "as above"}, {"step": "W(C6H6)* → W* + C6H6*", "values": "as above"}, {"step": "C6H6* → C6H6(g)", "values": "as above"}, {"step": "cyclo[CCHCHCHCHCH]* → CHCHCHCHCCH*", "values": "as above"}, {"step": "CHCHCHCHCCH* → CHCCHCHCCH* + H*", "values": "as above"}, {"step": "CHCCHCHCCH* → CHCCHCHC* + CH*", "values": "as above"}, {"step": "CHCCHCHC* → CCHCHC* + CH*", "values": "as above"}, {"step": "CCHCHC* → CCHCC* + H*", "values": "as above"}, {"step": "CCHCC* → CHC* + C2*", "values": "as above"}, {"step": "CHC* → C2* + H*", "values": "as above"}, {"step": "CH* → C* + H*", "times": "2", "values": "as above"}, {"step": "2 C* → C2*", "values": "as above"}, {"step": "2 H* → H2*", "times": "3", "values": "as above"}, {"step": "H2* → H2(g)", "times": "3", "values": "as above"}, {"step": "W* → W(s)", "values": "as above"}]}, "by_thermodynamics": {"about": "Each reactant's most favourable overall reaction by itself or with the film, whatever its rate, among the calculated solids and this network's gases, by rev-vdW-DF2's free energy at 300 °C.", "W(C6H6)2": {"reaction": "11 W(s) + W(C6H6)2(g) → 12 WC(s) + 6 H2(g)", "electronic energy, and free energy at 200, 300 and 400 °C with each gas at 1 bar, in eV": {"rev-vdW-DF2": [-8.59, -12.39, -12.88, -13.36], "r²SCAN+rVV10": [-8.09, -11.89, -12.38, -12.86], "optB88-vdW": [-8.11, -11.91, -12.4, -12.88], "RPBE": [-4.4, -8.21, -8.69, -9.18]}, "agreement": "The functionals agree on the sign at 300 °C, where they differ by up to 4.19 eV, or 36% of its mean size."}, "H2": "none"}, "decomposition_in_the_gas": {"method": "Single points in Gaussian bases in our DFT code, on PBE0-D3(BJ) structures, for the single steps that a search with the learned potential OrbMol-v2 found likeliest. Saddles have transition-state theory's rates, and bonds that break without one a ceiling, from rejoining at every collision. The rates are for 10 Pa of the vapour in 100 Pa of N2, and are forward ones alone, so less is lost where the products rejoin. Surfaces, chains and routes of several steps aren't counted, and can be far faster. Against 5 measured rates of silanes' and aluminium alkyls' eliminations at high pressure, the rates were off by a mean factor of 18.1 in ωB97M-V, 19.8 in PBE0-D3(BJ) and 86.0 in r²SCAN-D4. As free-energy barriers, in ωB97M-V, 8 differences between them of over 0.2 eV (0.68 on average) were 29% off, and 100% had the right sign. So ωB97M-V missed our pass mark (tenfold, with differences under 50% off and 85% right in sign). No transition metal's rate was checked, nor the slowing at low pressure. These rates aren't in the simulation.", "W(C6H6)2": {"fastest_at_400_°C": "W(C6H6)2 → W(C6H6) + C6H6", "log10 of a ceiling on the calculated channels' forward rate per second at 200, 300 and 400 °C": {"ωB97M-V": [-22.9, -15.5, -10.2], "PBE0-D3(BJ)": [-22.8, -15.4, -10.2], "r²SCAN-D4": [-22.5, -15.1, -10.0], "ωB97M(2)": [-27.0, -18.9, -13.1]}}, "H2": {"fastest_at_400_°C": "H2 → 2 H", "log10 of a ceiling on the calculated channels' forward rate per second at 200, 300 and 400 °C": {"ωB97M-V": [-39.8, -31.6, -25.8], "PBE0-D3(BJ)": [-38.0, -30.1, -24.5], "r²SCAN-D4": [-39.4, -31.3, -25.6], "ωB97M(2)": [-39.8, -31.6, -25.8], "CCSD(T)": [-40.2, -31.9, -26.1]}}}}, "simulated_growth": {"about": "Simulated every 25 °C. Growth is the metal's atoms a nm² in the last cycle, and counts from 0.15. It's unlimited, as in chemical vapour deposition, if it's over 30 or if a dose of the precursor by itself still deposits over a quarter as much after 200 to 1,900 s of it, on the shared steps, which lack any traps or routes that this cycle's add. That deposit may then still be changing, by tenfold or more. What one reactant deposits otherwise is named at about that share, and etching is a net loss of the metal. Such rates assume an endless supply of gas. Self-limited growth needn't be saturated, since the cycle may clear the residues that stop a reactant by itself. A window is where growth is self-limited, the metal's share of the deposit is within 9 at.% of the film's, the precursor doesn't go on depositing with its residues, and no foreign solid is named. One is named only if it's favoured at the end of every dose (in unlimited growth, of the precursor's), among the elements and the incomplete set of compounds, nearly all binary, that were calculated. The face also has to hold over one atom a nm² of each of its foreign elements, even if only in whole ligands, so a solid may be favoured within a window too. Of several, the one that gains most for each of its atoms is named, though another may be more stable. All four functionals put every checked deposition from a halide, a carbonyl or RuO4 too far uphill, by about half of its enthalpy's mean size, so a lack of growth, or etching, may be false even where they agree.", "doubt": "The precursor's carbon has no sink in the model's main runs, so any that stays shuts the face, and limits the growth by assumption. A lack of deposition by the precursor alone, or a window's upper end, is therefore no sign that it's stable. In the other limit, if its carbon can also become graphite with no barrier, which may be too easy, the precursor alone first goes on depositing at 200 °C in rev-vdW-DF2. Only bare C atoms and chains become graphite, so any other fragments can jam the face, and delay that by over 100 K. ", "rev-vdW-DF2": {"outcomes": {"50 to 650 °C": "no growth of W, with solid WC favoured"}, "°C": [100, 150, 200, 250, 300, 350, 400], "W in a cycle": [0, 0, 0, 0, 0, 0, 0], "W from the precursor alone, with no sink for its carbon": [0, 0, 0, 0, 0, 0, 0], "W from the precursor alone, if its residues can form solids, and its carbon graphite, with no barrier": [0, 0, 3.9, 260, 720, 500, 290], "C left in broken ligands by its first dose": [8.3, 8.3, 8.3, 15, 14, 14, 14], "at_400_°C_where_the_cycles_give_no_growth": {"left_on_each_nm2": {"C2*": 7.0}, "most_limiting_step": "CH2CH* + H* → C2H4*, in the dose and purge of H2. Its barrier on the bare face is 0.96 eV. Made ten times faster both ways, it raises the growth a few cycles later from 0.0013 to 0.0063, the most of 13 tried that pile up no residue. Over the last 20 of 200 more cycles the mean growth is 0.0063 with that haste, and 0.0013 without."}}, "r²SCAN+rVV10": {"outcomes": {"50 °C": "no growth of W", "75 to 650 °C": "no growth of W, with solid WC favoured"}, "°C": [100, 150, 200, 250, 300, 350, 400], "W in a cycle": [0, 0, 0, 0, 0, 0, 0], "W from the precursor alone, with no sink for its carbon": [0, 0, 0, 0.021, 0, 0, 0], "W from the precursor alone, if its residues can form solids, and its carbon graphite, with no barrier": [0, 0, 0.024, 1.6, 90, 140, 100], "C left in broken ligands by its first dose": [8.3, 8.3, 8.3, 12, 13, 14, 14], "at_400_°C_where_the_cycles_give_no_growth": {"left_on_each_nm2": {"C2*": 7.0}, "most_limiting_step": "CH2CH* + H* → C2H4*, in the dose and purge of H2. Its barrier on the bare face is 1.08 eV. Made ten times faster both ways, it raises the growth a few cycles later from 0.001 to 0.0022, the most of 17 tried that pile up no residue. Over the last 20 of 200 more cycles the mean growth is 0.0022 with that haste, and 0.001 without."}}, "optB88-vdW": {"outcomes": {"50 to 650 °C": "no growth of W, with solid WC favoured"}, "°C": [100, 150, 200, 250, 300, 350, 400], "W in a cycle": [0, 0, 0, 0, 0, 0, 0], "W from the precursor alone, with no sink for its carbon": [0, 0, 0, 0, 0, 0, 0], "W from the precursor alone, if its residues can form solids, and its carbon graphite, with no barrier": [0, 1.4, 15, 140, 180, 120, 79], "C left in broken ligands by its first dose": [8.3, 14, 14, 14, 13, 13, 13], "at_400_°C_where_the_cycles_give_no_growth": {"left_on_each_nm2": {"C2*": 7.0, "C*": 0.066}, "most_limiting_step": "CH2CH* + H* → C2H4*, in the dose and purge of H2. Its barrier on the bare face is 0.95 eV. Made ten times faster both ways, it raises the growth a few cycles later from 0.00076 to 0.0058, the most of 18 tried that pile up no residue. Over the last 20 of 200 more cycles the mean growth is 0.0058 with that haste, and 0.00076 without."}}, "RPBE": {"outcomes": {"50 to 425 °C": "no growth of W", "450 to 650 °C": "no growth of W, with solid WC favoured"}, "°C": [100, 150, 200, 250, 300, 350, 400], "W in a cycle": [0, 0, 0, 0, 0, 0, 0.0057], "W from the precursor alone, with no sink for its carbon": [0, 0, 0, 0, 0, 0, 0.0057], "W from the precursor alone, if its residues can form solids, and its carbon graphite, with no barrier": [0, 0, 0, 0, 0, 0, 0.0057], "still_changing_in_the_last_cycle": "500 °C", "C left in broken ligands by its first dose": [0, 0, 0, 0.0078, 0.019, 0.04, 0.078], "at_400_°C_where_the_cycles_give_no_growth": {"left_on_each_nm2": {"C2*": 2.1, "C*": 0.32}, "most_limiting_step": "The face is still slowly filling with C, of which the doses remove less than they bring."}}, "rev-vdW-DF2, if every adsorbate crowds every other": {"50 to 650 °C": "no growth of W, with solid WC favoured"}}, "one_simulated_cycle": {"about": "Cycle 6 of rev-vdW-DF2's simulation at 400 °C, on each nm². Only the largest amounts are given.", "doses": [{"dose": "W(C6H6)2", "gases_given_off_less_taken_up": {}, "left_after_its_purge": {"C2*": 7.0}}, {"dose": "H2", "gases_given_off_less_taken_up": {"H2(g)": -0.0084}, "left_after_its_purge": {"C2*": 7.0}}]}, "simulated_window_up_to_400_°C": {"rev-vdW-DF2": "none", "r²SCAN+rVV10": "none", "optB88-vdW": "none", "RPBE": "none", "agreement": "No functional has one.", "rev-vdW-DF2, if every adsorbate crowds every other": "none"}}